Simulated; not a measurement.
{"formula": "Zn3(PO4)2", "space_group": "P2_1/c", "property": "band gap", "method": {"name": "HSE06, without phonons or spin–orbit coupling, but for the values that name the coupling", "program": "dft"}, "notes": ["Coordinates of k are in the reciprocal axes of the conventional cell."], "values": {"band_gap_eV": 5.67, "gap_type": "indirect", "valence_top_at": "zone-boundary point k = (0.5, 0, 0)", "conduction_bottom_at": "Γ", "least_direct_gap_eV": 5.8, "least_direct_gap_at": "Γ", "band_gap_with_spin_orbit_eV": 5.67}, "structure": {"cell": {"a": 5.042, "b": 8.426, "c": 8.656, "beta": 119.97}, "sites": [["Zn", "2a", 0, 0, 0], ["Zn", "4e", 0.0419, 0.1386, 0.6187], ["P", "4e", 0.3367, 0.6912, 0.3046], ["O", "4e", 0.184, 0.6425, 0.7487], ["O", "4e", 0.1923, 0.5794, 0.1411], ["O", "4e", 0.2753, 0.6315, 0.4503], ["O", "4e", 0.3167, 0.1976, 0.1261]], "relaxed_in": "r²SCAN", "starting_structure": "a calculated one from the Materials Project"}, "ground_state": {"method": "r²SCAN", "program": "dft", "energy_above_hull_meV_per_atom": 0, "band_gap_eV": 4.3, "magnetic_order": "none"}, "notes_on_the_results": {"notes": ["Spin–orbit coupling doesn't change the gap in r²SCAN on this structure, and so is taken not to change HSE06's."], "on_the_method": {"known_error": "In our tests on crystals other than halides to which it gave 4 to 6 eV, HSE06 missed 14 measured band gaps by 0.4 eV on average, nearly always too narrow, and 28 edges of absorption by as much, either way."}}, "run_times": {"this_property": ["HSE06 single point with band energies (26 atoms, 20 k-points, bands at 1 k-point): 27 s on 16 vCPUs (AMD EPYC).", "r²SCAN+SOC single point with band energies (26 atoms, 36 k-points, with a search for the band edges over many further k-points): 18 s on 16 vCPUs (AMD EPYC).", "Together these used 12 vCPU-minutes.", "Of these, the runs added for a study of the band edges with spin–orbit coupling (methods run: r²SCAN+SOC) used 4.8 vCPU-minutes.", "A calculation may also rest on runs that weren't added for it."]}}